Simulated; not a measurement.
{"material": "Sc in Ag", "family": "solutes and stacking faults in silver and gold", "design": {"metal": "Ag", "solute": "Sc"}, "subject": "A solute's effect on the intrinsic stacking fault of an fcc metal", "method": "The DFT code: r²SCAN with PAW at 420 eV and Gaussian smearing of 0.2 eV, extrapolated to none. Periodic stacks of six close-packed layers of four atoms, with and without an intrinsic fault, have their atoms relaxed in a fixed cell, on a mesh of 15×15×5 k-points, or 17×17×6 in Cu. A solute's volume comes from the stress in a cube of 108 atoms, which the learned potential PET-OMat relaxes first. It has 6×6×6 k-points, or 3×3×3 where a solute off centre leaves too little symmetry, which moved three solutes' volumes by 0.3 to 0.8 Å³. Solutes from Ti to Co, Nb to Ru and Ta to Os are given a starting spin. If PET-OMat finds that a rattle lowers any stack with the solute, all four start from its rattled minima. Those stacks, and the ones with spin in Ag or Au, have 11×11×4 k-points, or 13×13×5 in Cu.", "check_against_measurements": {"summary": "Six pure metals' faults were compared with the medians of electron microscopy's values (among them Cockayne 1971, Stobbs 1971, Jenkins 1972, Carter 1977, Mills 1989 and Balk 2001), and the ratio between two of them was about 30% off. Five solutes' slopes were 1.6 mJ/m² off for each at.%, against 2.7 for predicting no change: Sn in Ag (Ruff 1967), and in Cu, where ours were all steeper, Al (Carter 1977 and others), Mn (Phil. Mag. A 56, 161, 1987), Zn (Howie 1961) and Ge (J. Phys. Soc. Japan 18 Suppl. II, 118, 1963), the last two being single alloys of 8 to 10 at.% that we set against other studies' pure Cu. A sixth, Mg in Al (Kritzinger 1967), whose measured change is within its own error, was missed by 36. Those slopes took the pure metal as the zero. After tests in thicker stacks the third layer replaced it, and the same five are then 0.95 mJ/m² off, which is no fresh test. Differences between solutes were tested only within Cu, while nothing checks a solute in Au or the added volume.", "properties": {"slope of the stacking-fault energy": {"bar": "missed, with an error of 1.6 mJ/m² on five solutes in Cu and Ag, which is just at the bar and beats the 2.7 of predicting no change, though counting an imprecise measurement in Al would make both about 15, and the slope's zero has since been changed", "least_change_taken_as_resolved": "2.4 mJ/m² per at.%"}}}, "limits": "All is at 0 K. The solute takes the place of a metal atom and lies at random, so it doesn't gather at the fault, and whether it would dissolve or precipitate isn't tested. Each solute has six images of itself two bond lengths away in its layer, with their spins parallel. The third layer is the slope's zero, which leaves out whatever the solute does from afar, as by swelling the lattice. For six solutes in Cu, five of them picked since their third layer lay far from the pure metal's value, stacks of twelve layers gave slopes within 1.0 mJ/m² of these with their own farthest layer as the zero, and within 2.6 with the pure metal as the zero. All four slopes that were checked in Cu were 0.4 to 1.2 mJ/m² too negative, so the sign of a slope smaller than that is unsure. A solute with spin starts from one state in each cell, and no lower one is sought. In the DFT code, another start lowered the unrelaxed stack with the solute beside the fault by 0.04 to 0.06 eV for Ti in Ag, by 0.02 for V in Au, and by under 0.01 for six other pairs. There 0.01 eV is 0.4 mJ/m² in the slope, so the sign of Ti's in Ag is unsure.", "values": [{"property": "volume that one dissolved atom adds", "value": 3.355, "unit": "Å³"}, {"property": "stacking-fault energy of the pure metal", "value": 18.212, "unit": "mJ/m²"}, {"property": "slope of the stacking-fault energy", "value": 0.117, "unit": "mJ/m² per at.%"}], "report": "Ag is fcc here, with a = 4.105 Å and a bulk modulus of 102 GPa.\nIn the grain, Sc (in place of one Ag, 12 neighbours at 2.92 Å and the next at 4.10) changes the volume by +3.35 Å³, or +19% of one Ag atom's. The learned potential PET-OMat relaxed that cell, and r²SCAN's forces on it were too small to ask for a further step.\nAt 0 K, the intrinsic stacking fault of pure Ag costs 18.2 mJ/m². With Sc as a quarter of the first, second or third layer from the fault, it costs 9.6, 7.1 or 7.6. In so thin a stack the solute's images can shift all three alike, so the third is taken as the zero. A random solution has the first two's differences from it on both sides of the fault, so each at.% changes the fault's energy by +0.12 mJ/m².", "cells": [{"cell": "clean grain", "dft_version": "0.2.0", "k_mesh": [6, 6, 6], "energy_eV": -821225.5032094361, "stress_GPa": [[0.0319, -0.0, 0.0], [-0.0, 0.0319, -0.0], [0.0, -0.0, 0.0319]], "total_site_moment_bohr_magnetons": 0.0, "start_made_by": "the ideal lattice", "start_angstrom": {"symbols": ["Ag", "Ag", "Ag", "Ag", "Ag", "Ag", "Ag", "Ag", "Ag", "Ag", "Ag", "Ag", "Ag", "Ag", "Ag", "Ag", "Ag", "Ag", "Ag", "Ag", "Ag", "Ag", "Ag", "Ag", "Ag", "Ag", "Ag", "Ag", "Ag", "Ag", "Ag", "Ag", "Ag", "Ag", "Ag", "Ag", "Ag", "Ag", "Ag", "Ag", "Ag", "Ag", "Ag", "Ag", "Ag", "Ag", "Ag", "Ag", "Ag", "Ag", "Ag", "Ag", "Ag", "Ag", "Ag", "Ag", "Ag", "Ag", "Ag", "Ag", "Ag", "Ag", "Ag", "Ag", "Ag", "Ag", "Ag", "Ag", "Ag", "Ag", "Ag", "Ag", "Ag", "Ag", "Ag", "Ag", "Ag", "Ag", "Ag", "Ag", "Ag", "Ag", "Ag", "Ag", "Ag", "Ag", "Ag", "Ag", "Ag", "Ag", "Ag", "Ag", "Ag", "Ag", "Ag", "Ag", "Ag", "Ag", "Ag", "Ag", "Ag", "Ag", "Ag", "Ag", "Ag", "Ag", "Ag", "Ag"], "cell": [[12.3144, 0.0, 0.0], [0.0, 12.3144, 0.0], [0.0, 0.0, 12.3144]], "positions": [[0.0, 0.0, 0.0], [0.0, 2.0524, 2.0524], [2.0524, 0.0, 2.0524], [2.0524, 2.0524, 0.0], [0.0, 0.0, 4.1048], [0.0, 2.0524, 6.1572], [2.0524, 0.0, 6.1572], [2.0524, 2.0524, 4.1048], [0.0, 0.0, 8.2096], [0.0, 2.0524, 10.262], [2.0524, 0.0, 10.262], [2.0524, 2.0524, 8.2096], [0.0, 4.1048, 0.0], [0.0, 6.1572, 2.0524], [2.0524, 4.1048, 2.0524], [2.0524, 6.1572, 0.0], [0.0, 4.1048, 4.1048], [0.0, 6.1572, 6.1572], [2.0524, 4.1048, 6.1572], [2.0524, 6.1572, 4.1048], [0.0, 4.1048, 8.2096], [0.0, 6.1572, 10.262], [2.0524, 4.1048, 10.262], [2.0524, 6.1572, 8.2096], [0.0, 8.2096, 0.0], [0.0, 10.262, 2.0524], [2.0524, 8.2096, 2.0524], [2.0524, 10.262, 0.0], [0.0, 8.2096, 4.1048], [0.0, 10.262, 6.1572], [2.0524, 8.2096, 6.1572], [2.0524, 10.262, 4.1048], [0.0, 8.2096, 8.2096], [0.0, 10.262, 10.262], [2.0524, 8.2096, 10.262], [2.0524, 10.262, 8.2096], [4.1048, 0.0, 0.0], [4.1048, 2.0524, 2.0524], [6.1572, 0.0, 2.0524], [6.1572, 2.0524, 0.0], [4.1048, 0.0, 4.1048], [4.1048, 2.0524, 6.1572], [6.1572, 0.0, 6.1572], [6.1572, 2.0524, 4.1048], [4.1048, 0.0, 8.2096], [4.1048, 2.0524, 10.262], [6.1572, 0.0, 10.262], [6.1572, 2.0524, 8.2096], [4.1048, 4.1048, 0.0], [4.1048, 6.1572, 2.0524], [6.1572, 4.1048, 2.0524], [6.1572, 6.1572, 0.0], [4.1048, 4.1048, 4.1048], [4.1048, 6.1572, 6.1572], [6.1572, 4.1048, 6.1572], [6.1572, 6.1572, 4.1048], [4.1048, 4.1048, 8.2096], [4.1048, 6.1572, 10.262], [6.1572, 4.1048, 10.262], [6.1572, 6.1572, 8.2096], [4.1048, 8.2096, 0.0], [4.1048, 10.262, 2.0524], [6.1572, 8.2096, 2.0524], [6.1572, 10.262, 0.0], [4.1048, 8.2096, 4.1048], [4.1048, 10.262, 6.1572], [6.1572, 8.2096, 6.1572], [6.1572, 10.262, 4.1048], [4.1048, 8.2096, 8.2096], [4.1048, 10.262, 10.262], [6.1572, 8.2096, 10.262], [6.1572, 10.262, 8.2096], [8.2096, 0.0, 0.0], [8.2096, 2.0524, 2.0524], [10.262, 0.0, 2.0524], [10.262, 2.0524, 0.0], [8.2096, 0.0, 4.1048], [8.2096, 2.0524, 6.1572], [10.262, 0.0, 6.1572], [10.262, 2.0524, 4.1048], [8.2096, 0.0, 8.2096], [8.2096, 2.0524, 10.262], [10.262, 0.0, 10.262], [10.262, 2.0524, 8.2096], [8.2096, 4.1048, 0.0], [8.2096, 6.1572, 2.0524], [10.262, 4.1048, 2.0524], [10.262, 6.1572, 0.0], [8.2096, 4.1048, 4.1048], [8.2096, 6.1572, 6.1572], [10.262, 4.1048, 6.1572], [10.262, 6.1572, 4.1048], [8.2096, 4.1048, 8.2096], [8.2096, 6.1572, 10.262], [10.262, 4.1048, 10.262], [10.262, 6.1572, 8.2096], [8.2096, 8.2096, 0.0], [8.2096, 10.262, 2.0524], [10.262, 8.2096, 2.0524], [10.262, 10.262, 0.0], [8.2096, 8.2096, 4.1048], [8.2096, 10.262, 6.1572], [10.262, 8.2096, 6.1572], [10.262, 10.262, 4.1048], [8.2096, 8.2096, 8.2096], [8.2096, 10.262, 10.262], [10.262, 8.2096, 10.262], [10.262, 10.262, 8.2096]]}, "relaxed_by_dft_angstrom": {"symbols": ["Ag", "Ag", "Ag", "Ag", "Ag", "Ag", "Ag", "Ag", "Ag", "Ag", "Ag", "Ag", "Ag", "Ag", "Ag", "Ag", "Ag", "Ag", "Ag", "Ag", "Ag", "Ag", "Ag", "Ag", "Ag", "Ag", "Ag", "Ag", "Ag", "Ag", "Ag", "Ag", "Ag", "Ag", "Ag", "Ag", "Ag", "Ag", "Ag", "Ag", "Ag", "Ag", "Ag", "Ag", "Ag", "Ag", "Ag", "Ag", "Ag", "Ag", "Ag", "Ag", "Ag", "Ag", "Ag", "Ag", "Ag", "Ag", "Ag", "Ag", "Ag", "Ag", "Ag", "Ag", "Ag", "Ag", "Ag", "Ag", "Ag", "Ag", "Ag", "Ag", "Ag", "Ag", "Ag", "Ag", "Ag", "Ag", "Ag", "Ag", "Ag", "Ag", "Ag", "Ag", "Ag", "Ag", "Ag", "Ag", "Ag", "Ag", "Ag", "Ag", "Ag", "Ag", "Ag", "Ag", "Ag", "Ag", "Ag", "Ag", "Ag", "Ag", "Ag", "Ag", "Ag", "Ag", "Ag", "Ag"], "cell": [[12.3144, 0.0, 0.0], [0.0, 12.3144, 0.0], [0.0, 0.0, 12.3144]], "positions": [[0.0, 0.0, 0.0], [0.0, 2.0524, 2.0524], [2.0524, 0.0, 2.0524], [2.0524, 2.0524, 0.0], [0.0, 0.0, 4.1048], [0.0, 2.0524, 6.1572], [2.0524, 0.0, 6.1572], [2.0524, 2.0524, 4.1048], [0.0, 0.0, 8.2096], [0.0, 2.0524, 10.262], [2.0524, 0.0, 10.262], [2.0524, 2.0524, 8.2096], [0.0, 4.1048, 0.0], [0.0, 6.1572, 2.0524], [2.0524, 4.1048, 2.0524], [2.0524, 6.1572, 0.0], [0.0, 4.1048, 4.1048], [0.0, 6.1572, 6.1572], [2.0524, 4.1048, 6.1572], [2.0524, 6.1572, 4.1048], [0.0, 4.1048, 8.2096], [0.0, 6.1572, 10.262], [2.0524, 4.1048, 10.262], [2.0524, 6.1572, 8.2096], [0.0, 8.2096, 0.0], [0.0, 10.262, 2.0524], [2.0524, 8.2096, 2.0524], [2.0524, 10.262, 0.0], [0.0, 8.2096, 4.1048], [0.0, 10.262, 6.1572], [2.0524, 8.2096, 6.1572], [2.0524, 10.262, 4.1048], [0.0, 8.2096, 8.2096], [0.0, 10.262, 10.262], [2.0524, 8.2096, 10.262], [2.0524, 10.262, 8.2096], [4.1048, 0.0, 0.0], [4.1048, 2.0524, 2.0524], [6.1572, 0.0, 2.0524], [6.1572, 2.0524, 0.0], [4.1048, 0.0, 4.1048], [4.1048, 2.0524, 6.1572], [6.1572, 0.0, 6.1572], [6.1572, 2.0524, 4.1048], [4.1048, 0.0, 8.2096], [4.1048, 2.0524, 10.262], [6.1572, 0.0, 10.262], [6.1572, 2.0524, 8.2096], [4.1048, 4.1048, 0.0], [4.1048, 6.1572, 2.0524], [6.1572, 4.1048, 2.0524], [6.1572, 6.1572, 0.0], [4.1048, 4.1048, 4.1048], [4.1048, 6.1572, 6.1572], [6.1572, 4.1048, 6.1572], [6.1572, 6.1572, 4.1048], [4.1048, 4.1048, 8.2096], [4.1048, 6.1572, 10.262], [6.1572, 4.1048, 10.262], [6.1572, 6.1572, 8.2096], [4.1048, 8.2096, 0.0], [4.1048, 10.262, 2.0524], [6.1572, 8.2096, 2.0524], [6.1572, 10.262, 0.0], [4.1048, 8.2096, 4.1048], [4.1048, 10.262, 6.1572], [6.1572, 8.2096, 6.1572], [6.1572, 10.262, 4.1048], [4.1048, 8.2096, 8.2096], [4.1048, 10.262, 10.262], [6.1572, 8.2096, 10.262], [6.1572, 10.262, 8.2096], [8.2096, 0.0, 0.0], [8.2096, 2.0524, 2.0524], [10.262, 0.0, 2.0524], [10.262, 2.0524, 0.0], [8.2096, 0.0, 4.1048], [8.2096, 2.0524, 6.1572], [10.262, 0.0, 6.1572], [10.262, 2.0524, 4.1048], [8.2096, 0.0, 8.2096], [8.2096, 2.0524, 10.262], [10.262, 0.0, 10.262], [10.262, 2.0524, 8.2096], [8.2096, 4.1048, 0.0], [8.2096, 6.1572, 2.0524], [10.262, 4.1048, 2.0524], [10.262, 6.1572, 0.0], [8.2096, 4.1048, 4.1048], [8.2096, 6.1572, 6.1572], [10.262, 4.1048, 6.1572], [10.262, 6.1572, 4.1048], [8.2096, 4.1048, 8.2096], [8.2096, 6.1572, 10.262], [10.262, 4.1048, 10.262], [10.262, 6.1572, 8.2096], [8.2096, 8.2096, 0.0], [8.2096, 10.262, 2.0524], [10.262, 8.2096, 2.0524], [10.262, 10.262, 0.0], [8.2096, 8.2096, 4.1048], [8.2096, 10.262, 6.1572], [10.262, 8.2096, 6.1572], [10.262, 10.262, 4.1048], [8.2096, 8.2096, 8.2096], [8.2096, 10.262, 10.262], [10.262, 8.2096, 10.262], [10.262, 10.262, 8.2096]]}}, {"cell": "grain with one Sc", "site": "in place of one Ag, 12 neighbours at 2.92 Å and the next at 4.10", "energy_from_the_grain_eV": 0.0, "k_mesh": [6, 6, 6], "energy_eV": -815762.659666473, "stress_GPa": [[-0.1517, 0.0, -0.0], [0.0, -0.1517, 0.0], [-0.0, 0.0, -0.1517]], "total_site_moment_bohr_magnetons": 0.0, "start_made_by": "relaxation in the learned potential PET-OMat", "start_angstrom": {"symbols": ["Sc", "Ag", "Ag", "Ag", "Ag", "Ag", "Ag", "Ag", "Ag", "Ag", "Ag", "Ag", "Ag", "Ag", "Ag", "Ag", "Ag", "Ag", "Ag", "Ag", "Ag", "Ag", "Ag", "Ag", "Ag", "Ag", "Ag", "Ag", "Ag", "Ag", "Ag", "Ag", "Ag", "Ag", "Ag", "Ag", "Ag", "Ag", "Ag", "Ag", "Ag", "Ag", "Ag", "Ag", "Ag", "Ag", "Ag", "Ag", "Ag", "Ag", "Ag", "Ag", "Ag", "Ag", "Ag", "Ag", "Ag", "Ag", "Ag", "Ag", "Ag", "Ag", "Ag", "Ag", "Ag", "Ag", "Ag", "Ag", "Ag", "Ag", "Ag", "Ag", "Ag", "Ag", "Ag", "Ag", "Ag", "Ag", "Ag", "Ag", "Ag", "Ag", "Ag", "Ag", "Ag", "Ag", "Ag", "Ag", "Ag", "Ag", "Ag", "Ag", "Ag", "Ag", "Ag", "Ag", "Ag", "Ag", "Ag", "Ag", "Ag", "Ag", "Ag", "Ag", "Ag", "Ag", "Ag", "Ag"], "cell": [[12.3144, 0.0, 0.0], [0.0, 12.3144, 0.0], [0.0, 0.0, 12.3144]], "positions": [[0.001141, 0.002503, 0.005775], [0.001141, 2.067001, 2.070273], [2.065639, 0.002503, 2.070273], [2.065639, 2.067001, 0.005775], [0.001141, 0.002503, 4.101943], [0.001141, 2.051004, 6.162975], [2.049642, 0.002503, 6.162975], [2.055348, 2.056709, 4.113783], [0.001141, 0.002503, 8.224007], [0.001141, 2.067001, 10.255677], [2.065639, 0.002503, 10.255677], [2.055348, 2.056709, 8.212167], [0.001141, 4.098671, 0.005775], [0.001141, 6.159703, 2.054275], [2.055348, 4.110512, 2.059981], [2.049642, 6.159703, 0.005775], [0.001141, 4.117889, 4.121161], [0.001141, 6.159703, 6.162975], [2.055083, 4.106852, 6.162975], [2.055083, 6.159703, 4.110124], [0.001141, 4.117889, 8.204789], [0.001141, 6.159703, 10.271675], [2.055348, 4.110512, 10.265969], [2.055083, 6.159703, 8.215826], [0.001141, 8.220735, 0.005775], [0.001141, 10.252405, 2.070273], [2.055348, 8.208895, 2.059981], [2.065639, 10.252405, 0.005775], [0.001141, 8.201517, 4.121161], [0.001141, 10.268403, 6.162975], [2.055083, 8.212554, 6.162975], [2.055348, 10.262697, 4.113783], [0.001141, 8.201517, 8.204789], [0.001141, 10.252405, 10.255677], [2.055348, 8.208895, 10.265969], [2.055348, 10.262697, 8.212167], [4.09731, 0.002503, 0.005775], [4.10915, 2.056709, 2.059981], [6.158341, 0.002503, 2.054275], [6.158341, 2.051004, 0.005775], [4.116527, 0.002503, 4.121161], [4.105491, 2.056445, 6.162975], [6.158341, 0.002503, 6.162975], [6.158341, 2.056445, 4.110124], [4.116527, 0.002503, 8.204789], [4.10915, 2.056709, 10.265969], [6.158341, 0.002503, 10.271675], [6.158341, 2.056445, 8.215826], [4.116527, 4.117889, 0.005775], [4.105491, 6.159703, 2.059717], [6.158341, 4.106852, 2.059717], [6.158341, 6.159703, 0.005775], [4.105813, 4.107175, 4.110446], [4.105973, 6.159703, 6.162975], [6.158341, 4.107335, 6.162975], [6.158341, 6.159703, 4.110606], [4.105813, 4.107175, 8.215504], [4.105491, 6.159703, 10.266234], [6.158341, 4.106852, 10.266234], [6.158341, 6.159703, 8.215344], [4.116527, 8.201517, 0.005775], [4.10915, 10.262697, 2.059981], [6.158341, 8.212554, 2.059717], [6.158341, 10.268403, 0.005775], [4.105813, 8.212232, 4.110446], [4.105491, 10.262962, 6.162975], [6.158341, 8.212072, 6.162975], [6.158341, 10.262962, 4.110124], [4.105813, 8.212232, 8.215504], [4.10915, 10.262697, 10.265969], [6.158341, 8.212554, 10.266234], [6.158341, 10.262962, 8.215826], [8.219373, 0.002503, 0.005775], [8.207533, 2.056709, 2.059981], [10.251044, 0.002503, 2.070273], [10.251044, 2.067001, 0.005775], [8.200156, 0.002503, 4.121161], [8.211192, 2.056445, 6.162975], [10.267041, 0.002503, 6.162975], [10.261335, 2.056709, 4.113783], [8.200156, 0.002503, 8.204789], [8.207533, 2.056709, 10.265969], [10.251044, 0.002503, 10.255677], [10.261335, 2.056709, 8.212167], [8.200156, 4.117889, 0.005775], [8.211192, 6.159703, 2.059717], [10.261335, 4.110512, 2.059981], [10.267041, 6.159703, 0.005775], [8.21087, 4.107175, 4.110446], [8.21071, 6.159703, 6.162975], [10.2616, 4.106852, 6.162975], [10.2616, 6.159703, 4.110124], [8.21087, 4.107175, 8.215504], [8.211192, 6.159703, 10.266234], [10.261335, 4.110512, 10.265969], [10.2616, 6.159703, 8.215826], [8.200156, 8.201517, 0.005775], [8.207533, 10.262697, 2.059981], [10.261335, 8.208895, 2.059981], [10.251044, 10.252405, 0.005775], [8.21087, 8.212232, 4.110446], [8.211192, 10.262962, 6.162975], [10.2616, 8.212554, 6.162975], [10.261335, 10.262697, 4.113783], [8.21087, 8.212232, 8.215504], [8.207533, 10.262697, 10.265969], [10.261335, 8.208895, 10.265969], [10.261335, 10.262697, 8.212167]]}, "relaxed_by_dft_angstrom": {"symbols": ["Sc", "Ag", "Ag", "Ag", "Ag", "Ag", "Ag", "Ag", "Ag", "Ag", "Ag", "Ag", "Ag", "Ag", "Ag", "Ag", "Ag", "Ag", "Ag", "Ag", "Ag", "Ag", "Ag", "Ag", "Ag", "Ag", "Ag", "Ag", "Ag", "Ag", "Ag", "Ag", "Ag", "Ag", "Ag", "Ag", "Ag", "Ag", "Ag", "Ag", "Ag", "Ag", "Ag", "Ag", "Ag", "Ag", "Ag", "Ag", "Ag", "Ag", "Ag", "Ag", "Ag", "Ag", "Ag", "Ag", "Ag", "Ag", "Ag", "Ag", "Ag", "Ag", "Ag", "Ag", "Ag", "Ag", "Ag", "Ag", "Ag", "Ag", "Ag", "Ag", "Ag", "Ag", "Ag", "Ag", "Ag", "Ag", "Ag", "Ag", "Ag", "Ag", "Ag", "Ag", "Ag", "Ag", "Ag", "Ag", "Ag", "Ag", "Ag", "Ag", "Ag", "Ag", "Ag", "Ag", "Ag", "Ag", "Ag", "Ag", "Ag", "Ag", "Ag", "Ag", "Ag", "Ag", "Ag", "Ag"], "cell": [[12.3144, 0.0, 0.0], [0.0, 12.3144, 0.0], [0.0, 0.0, 12.3144]], "positions": [[0.001141, 0.002503, 0.005775], [0.001141, 2.067001, 2.070273], [2.065639, 0.002503, 2.070273], [2.065639, 2.067001, 0.005775], [0.001141, 0.002503, 4.101943], [0.001141, 2.051003, 6.162975], [2.049642, 0.002503, 6.162975], [2.055348, 2.056709, 4.113783], [0.001141, 0.002503, 8.224007], [0.001141, 2.067001, 10.255677], [2.065639, 0.002503, 10.255677], [2.055348, 2.056709, 8.212167], [0.001141, 4.098671, 0.005775], [0.001141, 6.159703, 2.054275], [2.055348, 4.110511, 2.059981], [2.049642, 6.159703, 0.005775], [0.001141, 4.117889, 4.121161], [0.001141, 6.159703, 6.162975], [2.055083, 4.106852, 6.162975], [2.055083, 6.159703, 4.110124], [0.001141, 4.117889, 8.204789], [0.001141, 6.159703, 10.271675], [2.055348, 4.110511, 10.265969], [2.055083, 6.159703, 8.215826], [0.001141, 8.220735, 0.005775], [0.001141, 10.252405, 2.070273], [2.055348, 8.208895, 2.059981], [2.065639, 10.252405, 0.005775], [0.001141, 8.201517, 4.121161], [0.001141, 10.268403, 6.162975], [2.055083, 8.212554, 6.162975], [2.055348, 10.262697, 4.113783], [0.001141, 8.201517, 8.204789], [0.001141, 10.252405, 10.255677], [2.055348, 8.208895, 10.265969], [2.055348, 10.262697, 8.212167], [4.097309, 0.002503, 0.005775], [4.10915, 2.056709, 2.059981], [6.158341, 0.002503, 2.054275], [6.158341, 2.051003, 0.005775], [4.116527, 0.002503, 4.121161], [4.10549, 2.056445, 6.162975], [6.158341, 0.002503, 6.162975], [6.158341, 2.056445, 4.110124], [4.116527, 0.002503, 8.204789], [4.10915, 2.056709, 10.265969], [6.158341, 0.002503, 10.271675], [6.158341, 2.056445, 8.215826], [4.116527, 4.117889, 0.005775], [4.10549, 6.159703, 2.059717], [6.158341, 4.106852, 2.059717], [6.158341, 6.159703, 0.005775], [4.105813, 4.107174, 4.110446], [4.105973, 6.159703, 6.162975], [6.158341, 4.107334, 6.162975], [6.158341, 6.159703, 4.110606], [4.105813, 4.107174, 8.215504], [4.10549, 6.159703, 10.266234], [6.158341, 4.106852, 10.266234], [6.158341, 6.159703, 8.215344], [4.116527, 8.201517, 0.005775], [4.10915, 10.262697, 2.059981], [6.158341, 8.212554, 2.059717], [6.158341, 10.268403, 0.005775], [4.105813, 8.212232, 4.110446], [4.10549, 10.262962, 6.162975], [6.158341, 8.212072, 6.162975], [6.158341, 10.262962, 4.110124], [4.105813, 8.212232, 8.215504], [4.10915, 10.262697, 10.265969], [6.158341, 8.212554, 10.266234], [6.158341, 10.262962, 8.215826], [8.219373, 0.002503, 0.005775], [8.207533, 2.056709, 2.059981], [10.251044, 0.002503, 2.070273], [10.251044, 2.067001, 0.005775], [8.200155, 0.002503, 4.121161], [8.211192, 2.056445, 6.162975], [10.267041, 0.002503, 6.162975], [10.261335, 2.056709, 4.113783], [8.200155, 0.002503, 8.204789], [8.207533, 2.056709, 10.265969], [10.251044, 0.002503, 10.255677], [10.261335, 2.056709, 8.212167], [8.200155, 4.117889, 0.005775], [8.211192, 6.159703, 2.059717], [10.261335, 4.110511, 2.059981], [10.267041, 6.159703, 0.005775], [8.21087, 4.107174, 4.110446], [8.21071, 6.159703, 6.162975], [10.2616, 4.106852, 6.162975], [10.2616, 6.159703, 4.110124], [8.21087, 4.107174, 8.215504], [8.211192, 6.159703, 10.266234], [10.261335, 4.110511, 10.265969], [10.2616, 6.159703, 8.215826], [8.200155, 8.201517, 0.005775], [8.207533, 10.262697, 2.059981], [10.261335, 8.208895, 2.059981], [10.251044, 10.252405, 0.005775], [8.21087, 8.212232, 4.110446], [8.211192, 10.262962, 6.162975], [10.2616, 8.212554, 6.162975], [10.261335, 10.262697, 4.113783], [8.21087, 8.212232, 8.215504], [8.207533, 10.262697, 10.265969], [10.261335, 8.208895, 10.265969], [10.261335, 10.262697, 8.212167]]}}, {"cell": "close-packed stack, pure, with no fault", "dft_version": "0.2.0", "k_mesh": [15, 15, 5], "energy_eV": -182494.56517566176, "stress_GPa": [[0.1023, 0.0, 0.0], [0.0, 0.1023, 0.0], [0.0, 0.0, -0.0302]], "total_site_moment_bohr_magnetons": 0.0, "start_made_by": "the ideal lattice", "start_angstrom": {"symbols": ["Ag", "Ag", "Ag", "Ag", "Ag", "Ag", "Ag", "Ag", "Ag", "Ag", "Ag", "Ag", "Ag", "Ag", "Ag", "Ag", "Ag", "Ag", "Ag", "Ag", "Ag", "Ag", "Ag", "Ag"], "cell": [[5.805347, -0.0, 0.0], [2.902673, 5.027578, 0.0], [0.0, 0.0, 14.220137]], "positions": [[0.0, 0.0, 0.0], [1.451337, 2.513789, 0.0], [2.902673, -0.0, 0.0], [4.35401, 2.513789, 0.0], [1.451337, 0.83793, 2.370023], [2.902673, 3.351718, 2.370023], [4.35401, 0.83793, 2.370023], [5.805347, 3.351718, 2.370023], [2.902673, 1.675859, 4.740046], [4.35401, 4.189648, 4.740046], [5.805347, 1.675859, 4.740046], [7.256683, 4.189648, 4.740046], [4.35401, 2.513789, 7.110069], [2.902673, 0.0, 7.110069], [1.451337, 2.513789, 7.110069], [-0.0, 0.0, 7.110069], [5.805347, 3.351718, 9.480091], [4.35401, 0.83793, 9.480091], [2.902673, 3.351718, 9.480091], [1.451337, 0.83793, 9.480091], [7.256683, 4.189648, 11.850114], [5.805347, 1.675859, 11.850114], [4.35401, 4.189648, 11.850114], [2.902673, 1.675859, 11.850114]]}, "relaxed_by_dft_angstrom": {"symbols": ["Ag", "Ag", "Ag", "Ag", "Ag", "Ag", "Ag", "Ag", "Ag", "Ag", "Ag", "Ag", "Ag", "Ag", "Ag", "Ag", "Ag", "Ag", "Ag", "Ag", "Ag", "Ag", "Ag", "Ag"], "cell": [[5.805347, 0.0, 0.0], [2.902673, 5.027578, 0.0], [0.0, 0.0, 14.220137]], "positions": [[-0.0, -0.0, 0.0], [1.451336, 2.513789, 0.0], [2.902674, -0.0, 0.0], [4.35401, 2.513789, 0.0], [1.451337, 0.837929, 2.370023], [2.902673, 3.351718, 2.370023], [4.35401, 0.837929, 2.370023], [5.805347, 3.351718, 2.370023], [2.902673, 1.675859, 4.740046], [4.35401, 4.189648, 4.740046], [5.805347, 1.675859, 4.740046], [7.256683, 4.189648, 4.740046], [4.35401, 2.513789, 7.110069], [2.902674, -0.0, 7.110069], [1.451336, 2.513789, 7.110069], [-0.0, -0.0, 7.110069], [5.805347, 3.351718, 9.480091], [4.35401, 0.837929, 9.480091], [2.902673, 3.351718, 9.480091], [1.451337, 0.837929, 9.480091], [7.256683, 4.189648, 11.850114], [5.805347, 1.675859, 11.850114], [4.35401, 4.189648, 11.850114], [2.902673, 1.675859, 11.850114]]}}, {"cell": "close-packed stack, pure, with a fault", "dft_version": "0.2.0", "k_mesh": [15, 15, 5], "energy_eV": -182494.53199913597, "stress_GPa": [[0.1084, -0.0008, 0.0215], [-0.0008, 0.1075, -0.0124], [0.0215, -0.0124, -0.2204]], "total_site_moment_bohr_magnetons": 0.0, "start_made_by": "the ideal lattice", "start_angstrom": {"symbols": ["Ag", "Ag", "Ag", "Ag", "Ag", "Ag", "Ag", "Ag", "Ag", "Ag", "Ag", "Ag", "Ag", "Ag", "Ag", "Ag", "Ag", "Ag", "Ag", "Ag", "Ag", "Ag", "Ag", "Ag"], "cell": [[5.805347, -0.0, 0.0], [2.902673, 5.027578, 0.0], [-1.451337, 0.83793, 14.220137]], "positions": [[0.0, 0.0, 0.0], [1.451337, 2.513789, 0.0], [2.902673, -0.0, 0.0], [4.35401, 2.513789, 0.0], [1.451337, 0.83793, 2.370023], [2.902673, 3.351718, 2.370023], [4.35401, 0.83793, 2.370023], [5.805347, 3.351718, 2.370023], [2.902673, 1.675859, 4.740046], [4.35401, 4.189648, 4.740046], [5.805347, 1.675859, 4.740046], [7.256683, 4.189648, 4.740046], [4.35401, 2.513789, 7.110069], [5.805347, 5.027578, 7.110069], [1.451337, 2.513789, 7.110069], [2.902673, 5.027578, 7.110069], [5.805347, 3.351718, 9.480091], [4.35401, 0.83793, 9.480091], [2.902673, 3.351718, 9.480091], [1.451337, 0.83793, 9.480091], [1.451337, 4.189648, 11.850114], [0.0, 1.675859, 11.850114], [4.35401, 4.189648, 11.850114], [2.902673, 1.675859, 11.850114]]}, "relaxed_by_dft_angstrom": {"symbols": ["Ag", "Ag", "Ag", "Ag", "Ag", "Ag", "Ag", "Ag", "Ag", "Ag", "Ag", "Ag", "Ag", "Ag", "Ag", "Ag", "Ag", "Ag", "Ag", "Ag", "Ag", "Ag", "Ag", "Ag"], "cell": [[5.805347, 0.0, 0.0], [2.902673, 5.027578, 0.0], [-1.451337, 0.83793, 14.220137]], "positions": [[-0.00011, 6.3e-05, 0.003446], [1.451227, 2.513852, 0.003446], [2.902564, 6.3e-05, 0.003446], [4.3539, 2.513852, 0.003446], [1.451288, 0.837958, 2.375123], [2.902624, 3.351747, 2.375123], [4.353961, 0.837958, 2.375123], [5.805298, 3.351747, 2.375123], [2.902654, 1.67587, 4.741737], [4.353991, 4.189659, 4.741737], [5.805328, 1.67587, 4.741737], [7.256664, 4.189659, 4.741737], [4.354029, 2.513778, 7.108378], [5.805366, 5.027567, 7.108378], [1.451356, 2.513778, 7.108378], [2.902692, 5.027567, 7.108378], [5.805396, 3.35169, 9.474992], [4.354059, 0.837901, 9.474992], [2.902722, 3.35169, 9.474992], [1.451386, 0.837901, 9.474992], [1.451446, 4.189585, 11.846668], [0.00011, 1.675796, 11.846668], [4.35412, 4.189585, 11.846668], [2.902783, 1.675796, 11.846668]]}}, {"cell": "close-packed stack, one Sc, with no fault", "k_mesh": [15, 15, 5], "energy_eV": -177031.43153950825, "stress_GPa": [[-0.0902, 0.0, -0.0], [0.0, -0.0902, 0.0], [-0.0, 0.0, -0.0077]], "total_site_moment_bohr_magnetons": 0.0, "start_made_by": "the ideal lattice", "start_angstrom": {"symbols": ["Sc", "Ag", "Ag", "Ag", "Ag", "Ag", "Ag", "Ag", "Ag", "Ag", "Ag", "Ag", "Ag", "Ag", "Ag", "Ag", "Ag", "Ag", "Ag", "Ag", "Ag", "Ag", "Ag", "Ag"], "cell": [[5.820903, 0.0, 0.0], [2.910452, 5.04105, 0.0], [0.0, 0.0, 14.258242]], "positions": [[0.0, 0.0, 0.0], [1.455226, 2.520525, 0.0], [2.910452, 0.0, 0.0], [4.365677, 2.520525, 0.0], [1.455226, 0.840175, 2.376374], [2.910452, 3.3607, 2.376374], [4.365677, 0.840175, 2.376374], [5.820903, 3.3607, 2.376374], [2.910452, 1.68035, 4.752747], [4.365677, 4.200875, 4.752747], [5.820903, 1.68035, 4.752747], [7.276129, 4.200875, 4.752747], [4.365677, 2.520525, 7.129121], [2.910452, 0.0, 7.129121], [1.455226, 2.520525, 7.129121], [-0.0, 0.0, 7.129121], [5.820903, 3.3607, 9.505495], [4.365677, 0.840175, 9.505495], [2.910452, 3.3607, 9.505495], [1.455226, 0.840175, 9.505495], [7.276129, 4.200875, 11.881869], [5.820903, 1.68035, 11.881869], [4.365677, 4.200875, 11.881869], [2.910452, 1.68035, 11.881869]]}, "relaxed_by_dft_angstrom": {"symbols": ["Sc", "Ag", "Ag", "Ag", "Ag", "Ag", "Ag", "Ag", "Ag", "Ag", "Ag", "Ag", "Ag", "Ag", "Ag", "Ag", "Ag", "Ag", "Ag", "Ag", "Ag", "Ag", "Ag", "Ag"], "cell": [[5.820903, 0.0, 0.0], [2.910452, 5.04105, 0.0], [0.0, 0.0, 14.258242]], "positions": [[-0.0, -0.0, 0.0], [1.455226, 2.520525, 0.0], [2.910451, -0.0, 0.0], [4.365677, 2.520525, 0.0], [1.458829, 0.842255, 2.399733], [2.910452, 3.35654, 2.399733], [4.362074, 0.842255, 2.399733], [5.820903, 3.3607, 2.362595], [2.910452, 1.68035, 4.785169], [4.369285, 4.198792, 4.756856], [5.820903, 1.684516, 4.756856], [7.272521, 4.198792, 4.756856], [4.365677, 2.520525, 7.129121], [2.910451, -0.0, 7.129121], [1.455226, 2.520525, 7.129121], [-0.0, -0.0, 7.129121], [5.820903, 3.3607, 9.473074], [4.362069, 0.842258, 9.501387], [2.910452, 3.356534, 9.501387], [1.458834, 0.842258, 9.501387], [7.272526, 4.198795, 11.85851], [5.820903, 1.68451, 11.85851], [4.36928, 4.198795, 11.85851], [2.910452, 1.68035, 11.895647]]}}, {"cell": "close-packed stack, one Sc in layer 1 from a fault", "k_mesh": [15, 15, 5], "energy_eV": -177031.41404674528, "stress_GPa": [[-0.0971, 0.0203, 0.0394], [0.0203, -0.0737, -0.0227], [0.0394, -0.0227, -0.1507]], "total_site_moment_bohr_magnetons": 0.0, "start_made_by": "the ideal lattice", "start_angstrom": {"symbols": ["Sc", "Ag", "Ag", "Ag", "Ag", "Ag", "Ag", "Ag", "Ag", "Ag", "Ag", "Ag", "Ag", "Ag", "Ag", "Ag", "Ag", "Ag", "Ag", "Ag", "Ag", "Ag", "Ag", "Ag"], "cell": [[5.820903, 0.0, 0.0], [2.910452, 5.04105, 0.0], [-1.455226, 0.840175, 14.258242]], "positions": [[0.0, 0.0, 0.0], [1.455226, 2.520525, 0.0], [2.910452, 0.0, 0.0], [4.365677, 2.520525, 0.0], [1.455226, 0.840175, 2.376374], [2.910452, 3.3607, 2.376374], [4.365677, 0.840175, 2.376374], [5.820903, 3.3607, 2.376374], [2.910452, 1.68035, 4.752747], [4.365677, 4.200875, 4.752747], [5.820903, 1.68035, 4.752747], [7.276129, 4.200875, 4.752747], [4.365677, 2.520525, 7.129121], [5.820903, 5.04105, 7.129121], [1.455226, 2.520525, 7.129121], [2.910452, 5.04105, 7.129121], [5.820903, 3.3607, 9.505495], [4.365677, 0.840175, 9.505495], [2.910452, 3.3607, 9.505495], [1.455226, 0.840175, 9.505495], [1.455226, 4.200875, 11.881869], [0.0, 1.68035, 11.881869], [4.365677, 4.200875, 11.881869], [2.910452, 1.68035, 11.881869]]}, "relaxed_by_dft_angstrom": {"symbols": ["Sc", "Ag", "Ag", "Ag", "Ag", "Ag", "Ag", "Ag", "Ag", "Ag", "Ag", "Ag", "Ag", "Ag", "Ag", "Ag", "Ag", "Ag", "Ag", "Ag", "Ag", "Ag", "Ag", "Ag"], "cell": [[5.820903, 0.0, 0.0], [2.910452, 5.04105, 0.0], [-1.455226, 0.840175, 14.258242]], "positions": [[-0.00399, 0.002304, -0.00307], [1.462961, 2.516059, -0.001025], [2.908093, 0.008699, 0.006788], [4.356964, 2.518217, 0.006788], [1.46147, 0.840271, 2.402939], [2.913491, 3.355244, 2.402939], [4.367179, 0.839308, 2.409201], [5.823751, 3.359056, 2.357716], [2.910801, 1.680148, 4.788091], [4.370906, 4.197857, 4.759535], [5.824563, 1.684844, 4.75549], [7.274067, 4.195458, 4.75549], [4.369825, 2.520255, 7.128416], [5.823211, 5.037593, 7.128416], [1.451985, 2.522396, 7.130487], [2.90815, 5.042379, 7.125499], [5.81721, 3.362832, 9.491966], [4.362657, 0.841918, 9.500427], [2.912604, 3.36165, 9.48623], [1.45548, 0.837836, 9.48623], [1.454687, 4.198967, 11.854383], [0.001382, 1.681771, 11.854383], [4.364737, 4.201418, 11.895308], [2.900459, 1.686119, 11.859798]]}}, {"cell": "close-packed stack, one Sc in layer 2 from a fault", "k_mesh": [15, 15, 5], "energy_eV": -177031.4184835187, "stress_GPa": [[-0.126, 0.0288, 0.0436], [0.0288, -0.0928, -0.0251], [0.0436, -0.0251, -0.0702]], "total_site_moment_bohr_magnetons": 0.0, "start_made_by": "the ideal lattice", "start_angstrom": {"symbols": ["Ag", "Ag", "Ag", "Ag", "Sc", "Ag", "Ag", "Ag", "Ag", "Ag", "Ag", "Ag", "Ag", "Ag", "Ag", "Ag", "Ag", "Ag", "Ag", "Ag", "Ag", "Ag", "Ag", "Ag"], "cell": [[5.820903, 0.0, 0.0], [2.910452, 5.04105, 0.0], [-1.455226, 0.840175, 14.258242]], "positions": [[0.0, 0.0, 0.0], [1.455226, 2.520525, 0.0], [2.910452, 0.0, 0.0], [4.365677, 2.520525, 0.0], [1.455226, 0.840175, 2.376374], [2.910452, 3.3607, 2.376374], [4.365677, 0.840175, 2.376374], [5.820903, 3.3607, 2.376374], [2.910452, 1.68035, 4.752747], [4.365677, 4.200875, 4.752747], [5.820903, 1.68035, 4.752747], [7.276129, 4.200875, 4.752747], [4.365677, 2.520525, 7.129121], [5.820903, 5.04105, 7.129121], [1.455226, 2.520525, 7.129121], [2.910452, 5.04105, 7.129121], [5.820903, 3.3607, 9.505495], [4.365677, 0.840175, 9.505495], [2.910452, 3.3607, 9.505495], [1.455226, 0.840175, 9.505495], [1.455226, 4.200875, 11.881869], [0.0, 1.68035, 11.881869], [4.365677, 4.200875, 11.881869], [2.910452, 1.68035, 11.881869]]}, "relaxed_by_dft_angstrom": {"symbols": ["Ag", "Ag", "Ag", "Ag", "Sc", "Ag", "Ag", "Ag", "Ag", "Ag", "Ag", "Ag", "Ag", "Ag", "Ag", "Ag", "Ag", "Ag", "Ag", "Ag", "Ag", "Ag", "Ag", "Ag"], "cell": [[5.820903, 0.0, 0.0], [2.910452, 5.04105, 0.0], [-1.455226, 0.840175, 14.258242]], "positions": [[-0.008889, -0.001437, -0.01346], [1.452026, 2.528942, -0.01346], [2.911208, -0.000437, -0.0196], [4.365369, 2.520703, 0.007443], [1.455054, 0.840274, 2.37526], [2.910955, 3.360409, 2.382094], [4.365314, 0.840848, 2.381586], [5.820139, 3.360678, 2.381586], [2.917127, 1.679845, 4.773042], [4.369453, 4.195346, 4.773042], [5.821161, 1.680201, 4.776156], [7.276092, 4.200896, 4.744831], [4.365954, 2.520365, 7.157129], [5.823655, 5.039462, 7.138857], [1.458036, 2.523248, 7.127344], [2.909499, 5.037255, 7.127344], [5.824962, 3.358122, 9.501633], [4.369939, 0.837949, 9.501633], [2.906817, 3.362798, 9.501149], [1.451274, 0.842457, 9.500627], [1.456065, 4.200391, 11.869838], [-0.002696, 1.681906, 11.881998], [4.363299, 4.199064, 11.863177], [2.910831, 1.683315, 11.863177]]}}, {"cell": "close-packed stack, one Sc in layer 3 from a fault", "k_mesh": [15, 15, 5], "energy_eV": -177031.4175999812, "stress_GPa": [[-0.1229, 0.0261, 0.0401], [0.0261, -0.0928, -0.0231], [0.0401, -0.0231, -0.0858]], "total_site_moment_bohr_magnetons": 0.0, "start_made_by": "the ideal lattice", "start_angstrom": {"symbols": ["Ag", "Ag", "Ag", "Ag", "Ag", "Ag", "Ag", "Ag", "Sc", "Ag", "Ag", "Ag", "Ag", "Ag", "Ag", "Ag", "Ag", "Ag", "Ag", "Ag", "Ag", "Ag", "Ag", "Ag"], "cell": [[5.820903, 0.0, 0.0], [2.910452, 5.04105, 0.0], [-1.455226, 0.840175, 14.258242]], "positions": [[0.0, 0.0, 0.0], [1.455226, 2.520525, 0.0], [2.910452, 0.0, 0.0], [4.365677, 2.520525, 0.0], [1.455226, 0.840175, 2.376374], [2.910452, 3.3607, 2.376374], [4.365677, 0.840175, 2.376374], [5.820903, 3.3607, 2.376374], [2.910452, 1.68035, 4.752747], [4.365677, 4.200875, 4.752747], [5.820903, 1.68035, 4.752747], [7.276129, 4.200875, 4.752747], [4.365677, 2.520525, 7.129121], [5.820903, 5.04105, 7.129121], [1.455226, 2.520525, 7.129121], [2.910452, 5.04105, 7.129121], [5.820903, 3.3607, 9.505495], [4.365677, 0.840175, 9.505495], [2.910452, 3.3607, 9.505495], [1.455226, 0.840175, 9.505495], [1.455226, 4.200875, 11.881869], [0.0, 1.68035, 11.881869], [4.365677, 4.200875, 11.881869], [2.910452, 1.68035, 11.881869]]}, "relaxed_by_dft_angstrom": {"symbols": ["Ag", "Ag", "Ag", "Ag", "Ag", "Ag", "Ag", "Ag", "Sc", "Ag", "Ag", "Ag", "Ag", "Ag", "Ag", "Ag", "Ag", "Ag", "Ag", "Ag", "Ag", "Ag", "Ag", "Ag"], "cell": [[5.820903, 0.0, 0.0], [2.910452, 5.04105, 0.0], [-1.455226, 0.840175, 14.258242]], "positions": [[-0.00056, 0.000323, -0.02836], [1.453272, 2.521653, -0.005803], [2.908291, -0.001726, 0.003813], [4.366092, 2.523259, 0.003813], [1.447628, 0.840098, 2.361492], [2.906719, 3.367318, 2.361492], [4.366139, 0.839908, 2.358209], [5.82074, 3.360795, 2.390618], [2.910236, 1.680475, 4.75378], [4.365581, 4.20093, 4.753953], [5.820737, 1.68041, 4.754315], [7.275994, 4.200989, 4.754315], [4.372873, 2.520539, 7.147013], [5.824489, 5.034811, 7.147013], [1.454973, 2.520671, 7.150587], [2.910584, 5.040974, 7.117961], [5.820372, 3.361006, 9.53101], [4.368265, 0.838681, 9.510613], [2.913538, 3.363703, 9.501042], [1.454168, 0.836001, 9.501042], [1.459365, 4.197227, 11.876338], [0.005229, 1.67859, 11.876338], [4.362214, 4.202875, 11.884321], [2.905706, 1.68309, 11.877509]]}}], "run_times": ["r²SCAN equation of state in the DFT code (1 atoms): 14 s on 16 vCPUs (Intel Xeon).", "vibrations with the learned potential PET-OMat (108 atoms): 63 s on 16 vCPUs (Intel Xeon).", "search for sites, and vibrations, with the learned potential PET-OMat (108 atoms): 105 s on 16 vCPUs (Intel Xeon).", "r²SCAN relaxation, 4 runs (24 to 108 atoms): 33 to 119 s each on 16 vCPUs (AMD EPYC).", "r²SCAN relaxation, 4 runs (24 atoms): 87 to 344 s each on 60 vCPUs (AMD EPYC).", "search for states of lower symmetry with the learned potential PET-OMat (24 atoms): 16 s on 16 vCPUs (AMD EPYC)."]}